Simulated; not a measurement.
{"formula": "TaNi3", "space_group": "Pmmn", "property": "optical response and colour of a metal", "method": {"name": "r²SCAN", "program": "dft", "known_error": "In our tests on 21 metals, its reflectance near 633 nm missed the measured one by 4 percentage points in the median, but by 19 to 28 in copper, TiN and AuAl₂, and in an earlier test by 38 in VN."}, "notes": ["The spectrum is that of independent particles, without local fields or spin–orbit coupling. The free electrons' damping isn't calculated, but taken as 0.1 eV. The transitions between bands are smeared by 0.1 eV, and their lifetimes, which would smooth peaks and dips, are left out.", "A reflectance is a flat surface's at normal incidence, and the colour is that of its mirror reflection in daylight. They and ε are means over polarisations. The film is free-standing and has that mean ε, and the sunlight is AM1.5G. The sphere is far smaller than the wavelength, and a value for a range is a mean over photon energy.", "The lowest plasmon is taken as the first energy at which ε₁ rises through zero with an ε₂ under 2, or under 5 if that zero is sharp. The strongest peak of energy loss can lie far higher. Over 8 eV ε₁ often grazes zero, so the plasmon can be many eV wide, and another zero could have counted. Its energy hasn't been tested against measurement."], "values": {"unscreened_plasma_energy_of_free_electrons_eV": 3.59, "least_unscreened_plasma_energy_over_polarisations_eV": 2.8, "polarisation_of_plasmon_and_onset": "along b", "lowest_plasmon_eV": 16.27, "interband_onset_eV": null, "reflectance_percent": {"450 nm": 57, "550 nm": 55, "633 nm": 54, "650 nm": 54}, "permittivity_at_633_nm": {"ε1": 11, "ε2": 27}, "interband_ε2": {"0.5 eV": 36, "0.75 eV": 32, "1 eV": 30, "1.25 eV": 31, "1.5 eV": 33, "2 eV": 27, "3 eV": 24, "5 eV": 11}, "colour_CIELAB": {"L*": 79, "a*": 0, "b*": -2, "C*": 2}, "sunlight_absorbed_by_an_opaque_piece_percent": 43, "daylight_through_a_10_nm_film_percent": 15, "width_of_hyperbolic_range_eV": 0.0, "absorption_of_a_small_sphere_in_water_um2_per_um3": {"400 to 700 nm": 8.8, "700 to 1350 nm": 3.6}, "mean_interband_ε2_from_800_to_2500_nm": 32}, "structure": {"origin_choice": 2, "cell": {"a": 4.206, "b": 5.06, "c": 4.506}, "sites": [["Ta", "2a", 0.25, 0.25, 0.1506], ["Ni", "2b", 0.25, 0.75, 0.1817], ["Ni", "4e", 0.25, 0.0007, 0.6582]], "relaxed_in": "r²SCAN", "starting_structure": "a measured one from the Crystallography Open Database"}, "ground_state": {"method": "r²SCAN", "program": "dft", "energy_above_hull_meV_per_atom": 0, "magnetic_order": "none"}, "notes_on_the_results": {"notes": ["The free electrons' plasma energy is 3.59 eV (3.8 along a, 4.0 along b and 2.8 along c). The plasmon is given for light polarised along b, where the crystal conducts best. That polarisation's ε₁ first rises through zero at 0.59 eV, but with an ε₂ of 31 that is too damped to count as a plasmon. The lowest zero that is sharp, or has little loss, is the plasmon at 16.27 eV.", "For light polarised along b, the ε₂ of the transitions between bands is already over 1 at 0.3 eV, the lowest energy that is looked at, so no onset is given. A clear window, in which it stays under 1 just above the plasmon, is looked for only where the plasmon lies under 5 eV.", "At 633 nm, depending on the polarisation, it reflects 53% along a, 55% along b and 55% along c, a contrast of 2 points.", "The absorption of a small sphere of it in water has no strong, clear peak between 0.5 and 5 eV, but rises to 49 μm² per μm³ by 5 eV. The sphere's plasmon needs ε₁ near −3.5 and a small ε₂.", "From 2.64 eV to 3.37 eV, ε₁ is negative for one polarisation and positive for another, and that is the widest of several such stretches. But to count as hyperbolic it has to be larger in size than ε₂ in both, and no such range is 0.05 eV wide. Within that stretch it comes nearest at 3.17 eV, where ε is 5.4 + 21i along a, −5.1 + 20i along b and −2.1 + 24i along c."]}, "run_times": {"this_property": ["r²SCAN single point with independent-particle optics (8 atoms, 588 k-points, 72 empty bands): 24 min on 4 vCPUs (AMD EPYC)."]}}